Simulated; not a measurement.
{"formula": "Li2FeScO4", "space_group": "Imma", "property": "effective masses", "method": {"name": "r²SCAN+U without spin–orbit coupling or phonons, as the bare bands' conductivity masses, averaged over each edge's carriers at 300 K", "program": "The DFT code and BoltzTraP2 26.3.1", "known_error": "We have no test on magnets, whose masses depend strongly on the functional and the U."}, "notes": ["A carrier's mass is the harmonic mean over directions.", "The distance to the next band is the least at one k-point, among the states within 0.1 eV of the edge.", "The moments are held in their order, which a real crystal may have lost at 300 K. Another order, even of nearly the same energy, can halve or double a heavy mass.", "Values are capped at 50 mₑ. A heavier mass is only rough, and the interpolation's noise can make it far too light.", "These masses can depend strongly on the U, and with the same U two codes differed by a quarter in one of our tests. Real carriers in such a crystal may hop as small polarons, which are left out.", "The remaining notes are on the crystal's structure and ground state.", "In our tests on oxides, the gap in r²SCAN with a U missed measured ones by 0.5 eV on average, and was about as often too wide as too narrow.", "r²SCAN+U can choose the wrong magnetic order, or give one to a crystal that really has none."], "structure": {"cell": {"a": 5.966, "b": 6.103, "c": 8.48}, "sites": [["Li", "4a", 0, 0, 0], ["Li", "4c", 0.25, 0.25, 0.25], ["Fe", "4d", 0.25, 0.25, 0.75], ["Sc", "4b", 0, 0, 0.5], ["O", "8h", 0, 0.0182, 0.7471], ["O", "8i", 0.2397, 0.25, 0.5081]], "relaxed_in": "r²SCAN+U (U = 2.5 eV on Fe)", "starting_structure": "a calculated one, made by putting other elements into a structure from the Materials Project or the Crystallography Open Database and relaxing it with the learned potential PET-OMat"}, "values": {"electron_mass_mₑ": 2.1, "electron_masses_by_direction_mₑ": {"along a": 0.79, "along b": 5.5, "along c": "over 50"}, "electron_density_of_states_mass_mₑ": 4.1, "effective_density_of_conduction_states_at_300_K_per_cm3": 2.1e+20, "distance_to_the_next_conduction_band_of_its_spin_eV": 0.13, "hole_mass_mₑ": 1.8, "hole_masses_by_direction_mₑ": {"along a": 0.61, "along b": 19, "along c": "over 50"}, "hole_density_of_states_mass_mₑ": 5.0, "effective_density_of_valence_states_at_300_K_per_cm3": 2.8e+20, "distance_to_the_next_valence_band_of_its_spin_eV": 0.12}, "ground_state": {"method": "r²SCAN+U", "program": "dft", "energy_above_hull_meV_per_atom": 47, "magnetic_order": "antiferromagnetic"}, "notes_on_the_results": {"notes": ["Electrons: 0.79 mₑ along a, 5.52 along b and 520 along c, with a harmonic mean of 2.08. Their density-of-states mass, with all bands and valleys, is 4.06 mₑ. At the edge's own wavevector, the next band of its spin lies 0.19 eV higher. Among the states within 0.1 eV of the edge, that vertical distance falls to about 0.13 eV.", "Holes: 0.61 mₑ along a, 18.6 along b and 160 along c, with a harmonic mean of 1.77. Their density-of-states mass, with all bands and valleys, is 5.04 mₑ. At the edge's own wavevector, the next band of its spin lies 0.18 eV lower. Among the states within 0.1 eV of the edge, that vertical distance falls to about 0.12 eV.", "The magnetic cell is twice as large as the crystal's primitive cell. That folds the bands, so the next band can be the same one, brought from another wavevector."]}, "run_times": {"this_property": ["r²SCAN+U single point with band energies, 5 runs (32 atoms, 144 k-points, spin-polarised): from 30 s (bands at 252 k-points) to 2.3 min (bands at 192 k-points) on 16 vCPUs, summing to 6.8 min.", "BoltzTraP2, band interpolation and Boltzmann transport (32 atoms, 12 bands, 469 irreducible k-points): 6 s on 4 vCPUs (Intel Xeon).", "Together these used 1.8 vCPU-hours."]}}